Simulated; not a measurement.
{"formula": "La5AgSi2", "space_group": "I4/mcm", "property": "electric field gradients and quadrupole couplings", "method": {"name": "r²SCAN", "program": "dft", "known_error": "These runs use the DFT code's usual PAW data, as the ground state did."}, "notes": ["The gradients are for atoms at rest. Vzz is the tensor's principal value of largest size. A coupling is the size of eQVzz/h, for the isotope's tabulated quadrupole moment Q (Stone, IAEA, INDC(NDS)-0833, 2021). A site's number counts its element's sites in the structure's order.", "The gradients are those of the magnetic state, whose order, uneven filling of the orbitals or slight distortion can give a site a gradient or an asymmetry that the structure's symmetry forbids. Where it makes a site's atoms differ, the largest is given. An NQR line leaves out the hyperfine field of that order, which would split it."], "caution": "Some of these results are doubtful; see the notes after them.", "structure": {"cell": {"a": 7.894, "c": 15.349}, "sites": [["La", "4c", 0, 0, 0], ["La", "16l", 0.1764, 0.6764, 0.1395], ["Ag", "4a", 0, 0, 0.25], ["Si", "8h", 0.3885, 0.8885, 0]], "relaxed_in": "r²SCAN", "starting_structure": "a calculated one from the Alexandria database"}, "values": {"sites": {"La1": {"Vzz_1e21_V_per_m2": 19.1, "asymmetry": 0.0, "Vzz_axis": "along c", "isotope": "139La", "quadrupole_coupling_size_MHz": 95.2, "highest_NQR_line_MHz": 20.4}, "La2": {"Vzz_1e21_V_per_m2": -2.55, "asymmetry": 0.8, "Vzz_axis": "at 43° to its shortest bond (to Si)", "isotope": "139La", "quadrupole_coupling_size_MHz": 12.7, "highest_NQR_line_MHz": 2.54}, "Ag": {"Vzz_1e21_V_per_m2": -6.46, "asymmetry": 0.0}, "Si": {"Vzz_1e21_V_per_m2": 2.5, "asymmetry": 0.48}}}, "ground_state": {"method": "r²SCAN", "program": "dft", "energy_above_hull_meV_per_atom": 24, "magnetic_order": "antiferromagnetic", "kind_of_order_is_decided_in_this_method": false}, "notes_on_the_results": {"notes": ["At Ag and Si, a coarser mesh of k-points may change the gradient by up to a quarter, or by 0.04 × 10²¹ V/m² where it is small.", "The remaining notes are on the crystal's structure and ground state.", "The magnetic order is undecided, since the lowest states are too close to rank with confidence. DFT often gives a metal weak moments that the real one lacks, so this one's may not be real."]}, "run_times": {"this_property": ["r²SCAN single point with electric field gradients (32 atoms, 100 k-points, spin-polarised): 5.5 min on 16 vCPUs (Intel Xeon).", "r²SCAN single point with electric field gradients on a coarser k-mesh as a check (32 atoms, 64 k-points, spin-polarised): 3.9 min on 16 vCPUs (Intel Xeon).", "Together these used 2.5 vCPU-hours."]}}